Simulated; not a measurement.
{"formula": "Ba2N2Te", "space_group": "C2/m", "property": "effective masses", "method": {"name": "r²SCAN+rVV10 without spin–orbit coupling or phonons, as the bare bands' conductivity masses, averaged over each edge's carriers at 300 K", "program": "The DFT code and BoltzTraP2 26.3.1", "known_error": "We have no test on magnets or on bands as narrow as its holes', whose masses depend strongly on the functional, and whose real carriers often hop as small polarons."}, "notes": ["A carrier's mass is the harmonic mean over directions.", "The distance to the next band is the least at one k-point, among the states within 0.1 eV of the edge.", "The moments are held in their order, which a real crystal may have lost at 300 K. Another order, even of nearly the same energy, can halve or double a heavy mass.", "The remaining notes are on the crystal's structure and ground state.", "r²SCAN+rVV10 can choose the wrong magnetic order, or give one to a crystal that really has none."], "caution": "Some of these results are doubtful; see the notes after them.", "structure": {"cell": {"a": 8.045, "b": 4.528, "c": 8.226, "beta": 112.98}, "sites": [["Ba", "4i", 0.2207, 0, 0.7149], ["N", "4i", 0.4464, 0, 0.537], ["Te", "2a", 0, 0, 0]], "relaxed_in": "r²SCAN+rVV10", "starting_structure": "a calculated one from the Alexandria database"}, "values": {"electron_mass_mₑ": 0.54, "electron_masses_by_direction_mₑ": {"along a": 0.23, "along b": 0.92, "normal to the ab plane": 7.6}, "electron_density_of_states_mass_mₑ": 1.3, "effective_density_of_conduction_states_at_300_K_per_cm3": 3.7e+19, "distance_to_the_next_conduction_band_of_its_spin_eV": 0.35, "hole_mass_mₑ": 4.7, "hole_masses_by_direction_mₑ": {"along b": 2.4, "along c": 7.8, "normal to the bc plane": 11}, "hole_density_of_states_mass_mₑ": 7.6, "effective_density_of_valence_states_at_300_K_per_cm3": 5.3e+20, "distance_to_the_next_valence_band_of_its_spin_eV": 0.06}, "ground_state": {"method": "r²SCAN+rVV10", "program": "dft", "energy_above_hull_meV_per_atom": 60, "magnetic_order": "antiferromagnetic"}, "notes_on_the_results": {"notes": ["The gap of these bands, 0.50 eV, is well under HSE06's, 1.25, so a light band's mass is probably too light.", "The magnetic cell is twice as large as the crystal's primitive cell. That folds the bands, so the next band can be the same one, brought from another wavevector.", "The remaining notes are on the crystal's structure and ground state.", "In r²SCAN+rVV10, a gap as narrow as this crystal's is often half the real one, or less."]}, "run_times": {"this_property": ["r²SCAN+rVV10 single point with band energies, 7 runs (10 atoms, 144 k-points, spin-polarised): from 9 s (bands at 90 k-points) to 54 s (bands at 296 k-points) on 16 vCPUs, summing to 3.4 min.", "BoltzTraP2, band interpolation and Boltzmann transport (10 atoms, 8 bands, 668 irreducible k-points): 35 s on 4 vCPUs (AMD EPYC).", "Together these used 57 vCPU-minutes."]}}